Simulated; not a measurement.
{"formula": "ZnSe", "space_group": "P6_3mc", "property": "refractive index and optical absorption", "method": {"name": "r²SCAN by independent particles, moved to HSE06's gap, without excitons, local fields, phonons or spin–orbit coupling", "program": "dft", "known_error": "In our tests on 54 crystals with direct gaps over 1.2 eV, it missed the refractive index measured below the gap by 3% on average, while Abbe numbers were about a quarter too high, and absorption near the edge was often only half the measured."}, "notes": ["The onsets share the error of HSE06's gap. In our tests on 150 semiconductors to which it gave 1 to 4 eV, HSE06 missed the measured gap by 0.3 eV on average, and was up to about 1 eV too narrow in ionic ones.", "The remaining notes are on the crystal's structure and ground state.", "A crystal with this formula and space group has been made, but this one began from another, predicted structure, and needn't have the same arrangement of atoms.", "The gap in r²SCAN is typically 20 to 30% too narrow, by our tests."], "caution": "Some of these results are doubtful; see the notes after them.", "structure": {"cell": {"a": 4.005, "c": 26.191}, "sites": [["Zn", "2a", 0, 0, 0], ["Zn", "2b", "1/3", "2/3", 0.1249], ["Zn", "2b", "1/3", "2/3", 0.3752], ["Zn", "2b", "1/3", "2/3", 0.75], ["Se", "2a", 0, 0, 0.0937], ["Se", "2b", "1/3", "2/3", 0.2185], ["Se", "2b", "1/3", "2/3", 0.4688], ["Se", "2b", "1/3", "2/3", 0.8439]], "relaxed_in": "r²SCAN", "starting_structure": "a guess, made by putting other elements into another crystal's structure, and relaxing or resizing it with learned potentials"}, "values": {"refractive_index_at_long_wavelengths": 2.46, "electronic_permittivity": 6.04, "refractive_index_at_589_nm": 2.63, "birefringence_at_long_wavelengths": 0.004, "birefringence_at_589_nm": 0.003, "abbe_number": null, "onset_of_direct_absorption_at_1_per_μm_eV": 2.46, "onset_above_band_gap_eV": 0.03, "onset_of_direct_absorption_at_10_per_μm_eV": 3.76, "direct_absorption_at_589_nm_per_μm": 0, "efficiency_of_an_ideal_solar_cell_0.5_μm_thick_by_direct_absorption_percent": 12.9}, "measured": ["Measured on ZnSe (F-43m): electronic permittivity 5.9.", "Measured on ZnSe (F-43m): refractive index 2.62.", "Measured on ZnSe (F-43m): refractive index 2.44 (in the infrared).", "Measured on ZnSe (F-43m): refractive index 2.4 (mean value)."], "ground_state": {"method": "r²SCAN", "program": "dft", "energy_above_hull_meV_per_atom": 0, "magnetic_order": "none"}, "notes_on_the_results": {"notes": ["Every transition is moved up by 0.55 eV, which makes the least direct gap 2.43 eV, as in HSE06. That is also its band gap.", "The transition across r²SCAN's least direct gap, at Γ, is allowed: its Kane energy 2|p|²/m is 13.13 eV, as a mean over polarisations (13 across c and 14 along c). That is summed over the 3 transitions within about 0.03 eV of the lowest.", "The polarisations' onsets lie close together: their spread, from where one reaches 1 per μm to where all do, is 0.02 eV.", "Up to 9 eV, the mean ε₂, smoothed by 0.1 eV, has peaks of 15 at 6.4 eV and 8.3 at 8.1 eV.", "The mean index rises by 0.1955 from 656 to 486 nm, for an Abbe number of 8.3, which doesn't count, since the crystal absorbs at or near those wavelengths.", "Sunlight (AM1.5G) offers 7.1 mA/cm² above the band gap of 2.43 eV, of which a film 500 nm thick on a mirror, with no reflection at its front, absorbs 6.6. With only the radiative loss of a perfect absorber with that gap, a film's efficiency would be 12.9%.", "Spin–orbit coupling, which is left out, narrows the least direct gap by 0.14 eV, and may move the onsets by as much."]}, "run_times": {"this_property": ["HSE06 single point with band energies (16 atoms, 36 k-points, bands at 1 k-point): 32 s on 16 vCPUs (AMD EPYC).", "r²SCAN single point with independent-particle optics (16 atoms, 98 k-points, 180 bands, k·p interpolation between the k-points): 87 s on 4 vCPUs (AMD EPYC).", "r²SCAN single point with independent-particle optics (16 atoms, 98 k-points, 1 k-point for the optics, 28 empty bands): 43 s on 4 vCPUs (AMD EPYC).", "Together these used 17 vCPU-minutes."]}}